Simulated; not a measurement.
{"formula": "Y6FeIn2", "space_group": "P-62m", "property": "relaxed structure and formation energy", "method": {"name": "r²SCAN", "program": "dft", "known_error": "On magnetic metals in our tests, it missed measured formation enthalpies by 0.08 eV per atom and volumes by 2% on average. Its competing phases and elements may have used any of our builds. Put on one zero, their energies agreed within 0.13 meV per atom in nine of ten, but about one magnetic run in fifty ended in another state."}, "notes": ["A learned potential took the relaxation's first steps, and DFT finished it. No distortion of lower symmetry was looked for, except any that an order of spins or orbitals brings, so the crystal may be unstable against one.", "The hull is built from a list of measured and predicted phases of these elements, in the same method. Most of those were relaxed by a learned potential and then loosely by DFT, which in a few left the potential's cell as it was.", "In our tests the cohesive energies of 22 transition metals missed by 0.4 eV per atom on average, and a compound carries its elements' errors in proportion.", "The states at the Fermi level are averaged over about 0.1 eV.", "A label such as Y1 counts that element's sites, in the structure's order.", "The formation energy is relative to hcp Y (ferromagnetic in r²SCAN, unlike the real metal; the moments lower that metal by about 40 meV per Y atom), ferromagnetic bcc Fe and tetragonal In.", "Our list of phases has no other structure of this formula, so none was compared.", "r²SCAN puts the magnetic metals Cr, Fe and Co too low in energy beside many of their compounds, so one that has been made can seem unstable, most of all where that element is among its competing phases. In our tests, the formation energies of CoSb, Co₂P, Zr₂Co, HfCo₂, FeGe, FeSi and Cr₃Si lay about 0.1 to 0.2 eV per atom above measured ones, but those of Pt's alloys with Cr or Fe (CrPt₃, FePt, FePt₃ and Fe₃Pt) lay about as far below.", "r²SCAN can give a metal moments that are too large, or that the real one lacks, and can choose the wrong order."], "structure": {"cell": {"a": 8.593, "c": 3.956}, "sites": [["Y", "3f", 0.4032, 0, 0], ["Y", "3g", 0.7606, 0, 0.5], ["Fe", "1a", 0, 0, 0], ["In", "2d", "1/3", "2/3", 0.5]], "relaxed_in": "r²SCAN", "before_relaxation": {"source": "a calculated one from the Alexandria database", "space_group": "P-62m", "cell": {"a": 8.629, "c": 3.862}, "sites": [["Y", "3f", 0.3943, 0, 0], ["Y", "3g", 0.7629, 0, 0.5], ["Fe", "1a", 0, 0, 0], ["In", "2d", "1/3", "2/3", 0.5]]}}, "values": {"formation_energy_eV_per_atom": -0.3, "energy_above_hull_meV_per_atom": 36, "cohesive_energy_eV_per_atom": 4.1, "band_gap_eV": 0.0, "states_at_fermi_level_per_eV_per_atom": 0.64, "unenhanced_sommerfeld_coefficient_mJ_per_K2_per_mol_of_atoms": 1.51, "density_g_per_cm3": 5.38, "volume_Å3_per_atom": 28.11, "magnetic_order": "ferrimagnetic", "kind_of_order_is_decided_in_this_method": true, "net_moment_μB_per_formula_unit": 1.27, "dimensions_of_bonding": 3, "is_polar": false, "nearest_neighbours_Å": {"Y–Fe": 2.85, "Y–In": 3.28}, "neighbours": {"Y1": "4 In at 3.28 Å, 1 Fe at 3.46 Å and 8 Y (4 at 3.61, 2 at 3.65 and 2 at 3.96 Å)", "Y2": "2 Fe at 2.85 Å (88° apart), 2 In at 3.34 Å and 8 Y (2 at 3.56, 4 at 3.61 and 2 at 3.65 Å)", "Fe": "9 Y (6 at 2.85 and 3 at 3.46 Å)", "In": "9 Y (6 at 3.28 and 3 at 3.34 Å)"}, "shortest_distances_of_other_pairs_Å": {"Fe–Fe": 3.96, "In–In": 3.96}, "lowest_mixture_of_other_formulas": [{"formula": "Y2In", "space_group": "P6_3/mmc", "share_of_atoms": 0.641, "formation_energy_eV_per_atom": -0.495, "structure_is_from": "the Materials Project"}, {"formula": "Y", "share_of_atoms": 0.188}, {"formula": "Y6Fe13In", "space_group": "I4/mcm", "share_of_atoms": 0.171, "formation_energy_eV_per_atom": -0.111, "structure_is_by_analogy": true}], "energy_above_that_mixture_meV_per_atom": 36}, "run_times": {"relaxation_and_ground_state": ["The learned potential PET-OMat, first guess at the structure, which DFT may not use (9 atoms): 7 s on 4 vCPUs (Intel Xeon).", "r²SCAN single point (9 atoms, 54 k-points, spin-polarised): 89 s on 4 vCPUs (Intel Xeon).", "r²SCAN relaxation, 3 runs (spin-polarised): from 31 s (9 atoms, 250 k-points, 5 steps) to 1.8 min (36 atoms, 42 k-points, 4 steps) on 16 vCPUs (Intel Xeon), summing to 3.9 min.", "r²SCAN single point, 5 runs: from 16 s (9 atoms, 144 k-points, light settings) to 89 s (9 atoms, 468 k-points, spin-polarised) on 4 vCPUs (Intel Xeon), summing to 4.4 min.", "r²SCAN single point, 5 runs (spin-polarised): from 24 s (18 atoms, 72 k-points, light settings) to 2.4 min (36 atoms, 84 k-points) on 16 vCPUs (Intel Xeon), summing to 6.3 min.", "r²SCAN single point with band energies (9 atoms, 468 k-points, bands at 108 k-points, spin-polarised): 43 s on 16 vCPUs (Intel Xeon).", "Together these used 3.3 vCPU-hours."]}}